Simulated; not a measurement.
{"formula": "BaSrAuGe3", "space_group": "Fmmm", "property": "relaxed structure and formation energy", "method": {"name": "r²SCAN", "program": "dft", "known_error": "On alloys and other crystals with few anions or none in our tests, it missed measured formation enthalpies by 0.05 eV per atom and volumes by 1.5% on average. Its competing phases and elements may have used any of our builds. Put on one zero, their energies agreed within 0.13 meV per atom in nine of ten, but about one magnetic run in fifty ended in another state."}, "notes": ["A learned potential took the relaxation's first steps, and DFT finished it. No distortion of lower symmetry was looked for, except any that an order of spins or orbitals brings, so the crystal may be unstable against one.", "The values with spin–orbit coupling rest on a further run, with no atom moved. All the others leave it out.", "The hull is built from a list of measured and predicted phases of these elements, in the same method. Most of those were relaxed by a learned potential and then loosely by DFT, which in a few left the potential's cell as it was.", "In our tests the cohesive energies of 22 transition metals missed by 0.4 eV per atom on average, and a compound carries its elements' errors in proportion.", "The states at the Fermi level are averaged over about 0.1 eV.", "A label such as Ge1 counts that element's sites, in the structure's order.", "The formation energy is relative to bcc Ba, fcc Sr (ferromagnetic in r²SCAN, unlike the real metal; the moments lower that metal by about 8 meV per Sr atom), fcc Au and diamond Ge."], "values": {"formation_energy_eV_per_atom": -0.712, "energy_above_hull_meV_per_atom": 14, "cohesive_energy_eV_per_atom": 3.86, "band_gap_eV": 0.0, "states_at_fermi_level_per_eV_per_atom": 0.17, "unenhanced_sommerfeld_coefficient_mJ_per_K2_per_mol_of_atoms": 0.41, "density_g_per_cm3": 6.68, "volume_Å3_per_atom": 26.5, "magnetic_order": "none", "formation_energy_with_spin_orbit_eV_per_atom": -0.719, "band_gap_with_spin_orbit_eV": 0.0, "states_at_fermi_level_with_spin_orbit_per_eV_per_atom": 0.17, "dimensions_of_bonding": 3, "is_polar": false, "nearest_neighbours_Å": {"Ge–Ge": 2.46, "Au–Ge": 2.53, "Sr–Ge": 3.44, "Ba–Ge": 3.5}, "neighbours": {"Ba": "8 Ge (4 at 3.50 and 4 at 3.51 Å) and 4 Au at 3.50 Å", "Sr": "10 Ge (6 at 3.44 and 4 at 3.50 Å) and 2 Au at 3.47 Å", "Au": "3 Ge (2 at 2.53 and 1 at 2.61 Å), 2 Sr at 3.47 Å and 4 Ba at 3.50 Å", "Ge1": "2 Ge at 2.51 Å, 1 Au at 2.61 Å, 2 Sr at 3.44 Å and 4 Ba at 3.50 Å", "Ge2": "2 Ge at 2.46 and 2.51 Å, 1 Au at 2.53 Å, 4 Sr (2 at 3.44 and 2 at 3.50 Å) and 2 Ba at 3.51 Å"}, "lowest_mixture_of_other_formulas": [{"formula": "Ba2AuGe3", "space_group": "Fmmm", "share_of_atoms": 0.5, "formation_energy_eV_per_atom": -0.731, "structure_is_from": "OQMD"}, {"formula": "Sr2AuGe3", "space_group": "Fmmm", "share_of_atoms": 0.5, "formation_energy_eV_per_atom": -0.722, "structure_is_from": "OQMD"}], "energy_above_that_mixture_meV_per_atom": 14}, "structure": {"cell": {"a": 8.739, "b": 9.605, "c": 15.154}, "sites": [["Ba", "8f", 0.25, 0.25, 0.25], ["Sr", "8h", 0, 0.2468, 0], ["Au", "8i", 0, 0, 0.3366], ["Ge", "8i", 0, 0, 0.164], ["Ge", "16n", 0.248, 0, 0.0811]], "relaxed_in": "r²SCAN", "before_relaxation": {"source": "a calculated one from the Open Quantum Materials Database", "space_group": "Fmmm", "cell": {"a": 8.806, "b": 9.514, "c": 15.256}, "sites": [["Ba", "8f", 0.25, 0.25, 0.25], ["Sr", "8h", 0, 0.2477, 0], ["Au", "8i", 0, 0, 0.3346], ["Ge", "8i", 0, 0, 0.1639], ["Ge", "16n", 0.2483, 0, 0.0815]]}}, "notes_on_the_results": {"notes": ["Another structure of this formula, one from OQMD in space group Fmmm too but with its atoms arranged differently, lies 11 meV per atom below the crystal. That structure has a formation energy of −0.724 eV per atom and 26.5 Å³ per atom, and is listed with 12 atoms in its primitive cell. On its own mesh of k-points, that structure's gap is zero in r²SCAN.", "No moments survive from a start with parallel spins.", "Its electrons could fill whole bands, but these overlap the next by at least 0.92 eV."]}, "run_times": {"relaxation_and_ground_state": ["The learned potential PET-MAD, first guess at the structure, which DFT may not use (12 atoms): 12 s on 4 vCPUs (AMD EPYC).", "r²SCAN single point, 2 runs (12 atoms): 18 s (128 k-points, light settings) and 42 s (32 k-points, spin-polarised) on 4 vCPUs (Intel Xeon).", "r²SCAN single point, 2 runs (12 atoms): 19 s (128 k-points, spin-polarised, light settings) and 22 s (288 k-points) on 16 vCPUs (Intel Xeon).", "r²SCAN relaxation, 2 runs (12 atoms): 10 s (147 k-points, 5 steps) and 14 s (288 k-points, 4 steps) on 16 vCPUs (AMD EPYC).", "r²SCAN single point with band energies (12 atoms, 147 k-points, bands at 137 k-points): 28 s on 16 vCPUs (Intel Xeon).", "r²SCAN single point with density of states (12 atoms, 75 k-points, 600-point k-mesh for the density of states): 21 s on 16 vCPUs (Intel Xeon).", "r²SCAN+SOC single point with density of states (12 atoms, 75 k-points, 600-point k-mesh for the density of states): 34 s on 16 vCPUs (AMD EPYC).", "Together these used 44 vCPU-minutes."]}}